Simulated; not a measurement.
{"formula": "Fe2Co2Ni2GaAl", "space_group": "P-4m2", "property": "magnetic ground state among collinear orders", "method": {"name": "r²SCAN", "program": "dft", "known_error": "On metals of V to Ni other than oxides and halides in our tests, it told rightly whether a magnet has a net moment or is an antiferromagnet in 82 of 96, made strong magnets' net moments 14% too large on average, and gave moments to 13 of 22 that have no magnetic order. Its competing phases and elements may have used any of our builds. Put on one zero, their energies agreed within 0.13 meV per atom in nine of ten, but about one magnetic run in fifty ended in another state."}, "notes": ["The moments are spins alone, and a site's is that within a sphere whose radius is about 0.4 of its atom's shortest bond.", "A label such as Fe1 counts that element's sites, in the structure's order.", "Moments that are too large can reverse the polarisation's sign, as they do in iron.", "r²SCAN puts the magnetic metals Cr, Fe and Co too low in energy beside many of their compounds, so one that has been made can seem unstable, most of all where that element is among its competing phases.", "In our tests r²SCAN made most magnetic metals' net moments too large, a few by over half. A weak moment can be several times too large, and even a large one may not be real."], "caution": "Some of these results are doubtful; see the notes after them.", "values": {"magnetic_order": "ferromagnetic", "kind_of_order_is_decided_in_this_method": true, "net_moment_μB_per_formula_unit": 10.72, "magnetisation_T": 1.33, "site_moments_μB": {"Fe1": 3.14, "Fe2": 3.13, "Co": 1.73, "Ni": 0.7, "Al": -0.03}, "spin_polarisation_at_fermi_level_percent": -38, "list_of_orders": [{"order": "parallel spins", "energy_meV_per_magnetic_atom": 0}, {"order": "spins opposed in half of the Co–Fe2 pairs at 2.48 Å, none of the Co–Fe1 pairs at 2.48 Å and half of the Co–Fe2 pairs at 4.75 Å", "energy_meV_per_magnetic_atom": 73}, {"order": "spins opposed in 1/4 of the Co–Fe2 pairs at 2.48 Å, 1/4 of the Co–Fe1 pairs at 2.48 Å and 7/12 of the Co–Fe2 pairs at 4.75 Å", "energy_meV_per_magnetic_atom": 96}, {"order": "spins opposed in all of the Co–Fe2 pairs at 2.48 Å, none of the Co–Fe1 pairs at 2.48 Å and all of the Co–Fe2 pairs at 4.75 Å (1.3 μB on Co)", "energy_meV_per_magnetic_atom": 154}]}, "structure": {"cell": {"a": 4.044, "c": 5.737}, "sites": [["Fe", "1a", 0, 0, 0], ["Fe", "1c", 0.5, 0.5, 0.5], ["Co", "2g", 0, 0.5, 0.2503], ["Ni", "2g", 0, 0.5, 0.7493], ["Ga", "1b", 0.5, 0.5, 0], ["Al", "1d", 0, 0, 0.5]], "relaxed_in": "r²SCAN", "starting_structure": "a calculated one from the Open Quantum Materials Database"}, "ground_state": {"method": "r²SCAN", "program": "dft", "energy_above_hull_meV_per_atom": 61}, "notes_on_the_results": {"notes": ["By their coarse meshes of k-points, the list's energies can be several meV off.", "The polarisation is averaged over about 0.1 eV, and is negative since it favours the minority spin.", "This is the lowest state found from 14 collinear starts. The list's distances and energies, per Fe or Co or Ni atom, are from rougher runs with fewer k-points, on the structure relaxed from parallel spins. With the two compared states relaxed and with the full k-points, the best other state of short period (spins opposed in 1/4 of the Co–Fe2 pairs at 2.48 Å, 1/4 of Co–Fe1 at 2.48 Å and 3/4 of Co–Fe2 at 4.75 Å) lies 98 meV per Fe or Co or Ni atom higher. An order that turns over less often, as with two layers up and two down, or unevenly, as with one spin in four, lies closer to parallel spins, at +73 meV per Fe or Co or Ni atom in the rougher runs, but isn't counted as the best other state. The list leaves out further states, from +107 up.", "It isn't a half-metal: the minority spin has a gap of 0.56 eV, but the Fermi level lies 0.26 eV above it."]}}